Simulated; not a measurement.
{"formula": "SrNiSn3", "space_group": "I4mm", "property": "optical response and colour of a metal", "method": {"name": "r²SCAN", "program": "dft", "known_error": "In our tests on 21 metals, its reflectance near 633 nm missed the measured one by 4 percentage points in the median, but by 19 to 28 in copper, TiN and AuAl₂, and in an earlier test by 38 in VN."}, "notes": ["The spectrum is that of independent particles, without local fields or spin–orbit coupling. The free electrons' damping isn't calculated, but taken as 0.1 eV. The transitions between bands are smeared by 0.1 eV, and their lifetimes, which would smooth peaks and dips, are left out.", "A reflectance is a flat surface's at normal incidence, and the colour is that of its mirror reflection in daylight. They and ε are means over polarisations. The film is free-standing and has that mean ε, and the sunlight is AM1.5G. The sphere is far smaller than the wavelength, and a value for a range is a mean over photon energy.", "The lowest plasmon is taken as the first energy at which ε₁ rises through zero with an ε₂ under 2, or under 5 if that zero is sharp. The strongest peak of energy loss can lie far higher. Over 8 eV ε₁ often grazes zero, so the plasmon can be many eV wide, and another zero could have counted. Its energy hasn't been tested against measurement."], "values": {"unscreened_plasma_energy_of_free_electrons_eV": 4.27, "least_unscreened_plasma_energy_over_polarisations_eV": 3.79, "polarisation_of_plasmon_and_onset": "across c", "lowest_plasmon_eV": 13.0, "interband_onset_eV": null, "reflectance_percent": {"450 nm": 56, "550 nm": 62, "633 nm": 60, "650 nm": 60}, "permittivity_at_633_nm": {"ε1": -2.4, "ε2": 26}, "interband_ε2": {"0.5 eV": 62, "0.75 eV": 48, "1 eV": 28, "1.25 eV": 22, "1.5 eV": 29, "2 eV": 26, "3 eV": 13, "5 eV": 6.3}, "plasmonic_quality_−ε1/ε2_at_633_nm": 0.09, "colour_CIELAB": {"L*": 82, "a*": -2, "b*": 4, "C*": 4}, "sunlight_absorbed_by_an_opaque_piece_percent": 39, "daylight_through_a_10_nm_film_percent": 19, "width_of_hyperbolic_range_eV": 0.0, "absorption_of_a_small_sphere_in_water_um2_per_um3": {"400 to 700 nm": 15, "700 to 1350 nm": 4.7}, "mean_interband_ε2_from_800_to_2500_nm": 35}, "structure": {"cell": {"a": 4.74, "c": 10.917}, "sites": [["Sr", "2a", 0, 0, 0], ["Ni", "2a", 0, 0, 0.3406], ["Sn", "2a", 0, 0, 0.5687], ["Sn", "4b", 0, 0.5, 0.2497]], "relaxed_in": "r²SCAN", "starting_structure": "a measured one from the Crystallography Open Database"}, "ground_state": {"method": "r²SCAN", "program": "dft", "energy_above_hull_meV_per_atom": 7, "magnetic_order": "none"}, "notes_on_the_results": {"notes": ["The free electrons' plasma energy is 4.27 eV (4.5 across c and 3.8 along c). The plasmon is given for light polarised across c, where the crystal conducts best. With the transitions between bands, the lowest plasmon lies at 13.00 eV, where that polarisation's ε₁ rises through zero and ε₂, with the free electrons' part, is 0.38.", "Up to 8 eV, the mean ε₂ of the transitions between bands has local peaks of 30 at 1.6 eV and 15 at 3.6 eV. For light polarised across c, the ε₂ of the transitions between bands is already over 1 at 0.3 eV, the lowest energy that is looked at, so no onset is given. A clear window, in which it stays under 1 just above the plasmon, is looked for only where the plasmon lies under 5 eV.", "At 633 nm, by axis, ε is −4.3 + 24i across c and 1.5 + 32i along c.", "Between 0.5 and 5 eV, a small sphere of it in water absorbs with its most prominent peak at 3.28 eV, where its cross-section for each volume is 32 μm² per μm³ and ε is −3.3 + 11i for the polarisation that absorbs most. By 5 eV that cross-section has risen further, to 81. The sphere's plasmon needs ε₁ near −3.5 and a small ε₂.", "From 0.68 eV to 2.04 eV, ε₁ is negative for one polarisation and positive for another. But to count as hyperbolic it has to be larger in size than ε₂ in both, and no such range is 0.05 eV wide. Within that stretch it comes nearest at 1.06 eV, where ε is −18 + 31i across c and 11 + 20i along c."]}, "run_times": {"this_property": ["r²SCAN single point with independent-particle optics (5 atoms, 512 k-points, 45 empty bands): 10 min on 4 vCPUs (AMD EPYC)."]}}